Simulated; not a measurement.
{"formula": "BaCo2B2", "space_group": "I4/mmm", "property": "relaxed structure and formation energy", "method": {"name": "r²SCAN", "program": "dft", "known_error": "On alloys and other crystals with few anions or none in our tests, it missed measured formation enthalpies by 0.05 eV per atom and volumes by 1.5% on average. Its competing phases and elements may have used any of our builds. Put on one zero, their energies agreed within 0.13 meV per atom in nine of ten, but about one magnetic run in fifty ended in another state."}, "notes": ["A learned potential took the relaxation's first steps, and DFT finished it. No distortion of lower symmetry was looked for, except any that an order of spins or orbitals brings, so the crystal may be unstable against one.", "The hull is built from a list of measured and predicted phases of these elements, in the same method. Most of those were relaxed by a learned potential and then loosely by DFT, which in a few left the potential's cell as it was.", "In our tests the cohesive energies of 22 transition metals missed by 0.4 eV per atom on average, and a compound carries its elements' errors in proportion.", "The states at the Fermi level are averaged over about 0.1 eV.", "The formation energy is relative to bcc Ba, ferromagnetic fcc Co (lower in r²SCAN than its usual form) and α-rhombohedral B.", "Our list of phases has no other structure of this formula, so none was compared.", "r²SCAN puts the magnetic metals Cr, Fe and Co too low in energy beside many of their compounds, so one that has been made can seem unstable, most of all where that element is among its competing phases. In our tests, the formation energies of CoSb, Co₂P, Zr₂Co, HfCo₂, FeGe, FeSi and Cr₃Si lay about 0.1 to 0.2 eV per atom above measured ones, but those of Pt's alloys with Cr or Fe (CrPt₃, FePt, FePt₃ and Fe₃Pt) lay about as far below."], "values": {"formation_energy_eV_per_atom": -0.223, "energy_above_hull_meV_per_atom": 12, "cohesive_energy_eV_per_atom": 5.0, "band_gap_eV": 0.0, "states_at_fermi_level_per_eV_per_atom": 0.34, "unenhanced_sommerfeld_coefficient_mJ_per_K2_per_mol_of_atoms": 0.79, "density_g_per_cm3": 6.16, "volume_Å3_per_atom": 14.92, "magnetic_order": "none", "dimensions_of_bonding": 3, "is_polar": false, "nearest_neighbours_Å": {"Co–B": 1.95, "Ba–B": 3.32}, "neighbours": {"Ba": "10 B (8 at 3.32 and 2 at 3.57 Å), 8 Co at 3.37 Å and 4 Ba at 3.62 Å", "Co": "4 B at 1.95 Å, 4 Co at 2.56 Å and 4 Ba at 3.37 Å", "B": "4 Co at 1.95 Å and 4 Ba at 3.32 Å"}, "lowest_mixture_of_other_formulas": [{"formula": "BaB6", "space_group": "Pm-3m", "share_of_atoms": 0.467, "formation_energy_eV_per_atom": -0.503, "structure_is_from": "the Materials Project"}, {"formula": "Co", "share_of_atoms": 0.4}, {"formula": "Ba", "share_of_atoms": 0.133}], "energy_above_that_mixture_meV_per_atom": 12}, "structure": {"cell": {"a": 3.624, "c": 11.366}, "sites": [["Ba", "2a", 0, 0, 0], ["Co", "4d", 0, 0.5, 0.25], ["B", "4e", 0, 0, 0.3138]], "relaxed_in": "r²SCAN", "before_relaxation": {"source": "a calculated one from the Alexandria database", "space_group": "I4/mmm", "cell": {"a": 3.654, "c": 11.401}, "sites": [["Ba", "2a", 0, 0, 0], ["Co", "4d", 0, 0.5, 0.25], ["B", "4e", 0, 0, 0.3147]]}}, "notes_on_the_results": {"notes": ["The relaxed crystal is itself among the listed phases, one built by analogy with a form of BaRh₂B₂.", "No lower state came from starting with parallel or opposed spins."]}, "run_times": {"relaxation_and_ground_state": ["The learned potential PET-OMat, first guess at the structure, which DFT may not use (5 atoms): 7 s on 4 vCPUs (AMD EPYC).", "r²SCAN single point, 11 runs: from 4 s (5 atoms, 392 k-points, light settings) to 11 s (10 atoms, 196 k-points, spin-polarised, light settings) on 4 vCPUs (AMD EPYC), summing to 83 s.", "r²SCAN relaxation, 2 runs (5 atoms): 11 s (512 k-points, 6 steps) and 13 s (1,200 k-points, 5 steps) on 4 vCPUs (AMD EPYC).", "r²SCAN single point with band energies (5 atoms, 576 k-points, bands at 256 k-points): 13 s on 4 vCPUs (AMD EPYC).", "Together these used 8.5 vCPU-minutes."]}}